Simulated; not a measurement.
{"formula": "Na2DyBiS4", "space_group": "P2/m", "property": "refractive index and optical absorption", "method": {"name": "r²SCAN by independent particles, moved to HSE06's gap, without excitons, local fields, phonons or spin–orbit coupling", "program": "Our DFT code (and our DFT code for the ground state's spin–orbit coupling)", "known_error": "We have no test with 4f electrons held in the core, and in our tests on 54 other crystals with direct gaps over 1.2 eV, it missed the refractive index measured below the gap by 3% on average."}, "notes": ["If p, d or f levels of Bi form a band edge, spin–orbit coupling mixes them, which can shrink the spread between polarisations. The 4f electrons of Dy are held in the core, so every transition from or to them is missing, and the real crystal can absorb light below these onsets.", "The onsets share the error of HSE06's gap. In our tests on 56 compounds of Tl, Pb or Bi, HSE06 without spin–orbit coupling missed the measured gap by 0.5 eV on average, and was usually too wide.", "Coordinates of k are in the reciprocal axes of the conventional cell.", "The remaining notes are on the crystal's structure and ground state.", "Dy is calculated as trivalent, with its 4f electrons held in the core, so their moment and levels are left out. Its PAW file is pslibrary's, regenerated with an added f projector that was set by agreement with VASP.", "Without spin–orbit coupling, the gap in r²SCAN of a compound of Pb, Bi or Po can be far wider than the real one, as it is in PbTe and Bi₂Te₃.", "With spin–orbit coupling a gap in r²SCAN is usually too narrow, so it needn't be nearer the real one than the gap without."], "structure": {"cell": {"a": 6.977, "b": 4.005, "c": 7.05, "beta": 109.12}, "sites": [["Na", "1a", 0, 0, 0], ["Na", "1e", 0.5, 0.5, 0], ["Dy", "1f", 0, 0.5, 0.5], ["Bi", "1g", 0.5, 0, 0.5], ["S", "2m", 0.237, 0, 0.7296], ["S", "2n", 0.2473, 0.5, 0.2647]], "relaxed_in": "r²SCAN", "starting_structure": "a calculated one from the Alexandria database"}, "values": {"refractive_index_at_long_wavelengths": 2.53, "electronic_permittivity": 6.41, "refractive_index_at_589_nm": 2.73, "refractive_index_at_589_nm_by_polarisation": {"nearly perpendicular to the ab plane": 2.56, "at 5° from a": 2.81, "along b": 2.81}, "birefringence_at_long_wavelengths": 0.187, "birefringence_at_589_nm": 0.249, "abbe_number": 10, "onset_of_direct_absorption_at_1_per_μm_eV": 3.06, "onset_above_band_gap_eV": 0.33, "onset_of_direct_absorption_at_10_per_μm_eV": 3.6, "direct_absorption_at_589_nm_per_μm": 0, "efficiency_of_an_ideal_solar_cell_0.5_μm_thick_by_direct_absorption_percent": 3.9}, "ground_state": {"method": "r²SCAN", "program": "Our DFT code, and our DFT code for spin–orbit coupling", "energy_above_hull_meV_per_atom": 1, "magnetic_order_without_4f_moments": "none"}, "notes_on_the_results": {"notes": ["Every transition is moved up by 0.32 eV, which makes the least direct gap 2.89 eV, as in HSE06. The band gap in HSE06 is 2.73 eV, and without phonons nothing is absorbed between the two.", "The transition across r²SCAN's least direct gap, at the zone-boundary point k = (0.5, 0, 0), is allowed: its Kane energy 2|p|²/m is 1.47 eV, as a mean over polarisations.", "Some polarisation reaches 1 per μm at 2.91 eV, and at 3.44 eV all of them do, a spread of 0.53 eV. The first polarisation lies nearly perpendicular to the bc plane and the last along b, 90° apart.", "Up to 10 eV, the mean ε₂, smoothed by 0.1 eV, has a peak of 14 at 4.6 eV.", "The mean indices, the absorption, its onsets and the efficiency are from n and k averaged over the three principal polarisations, whose permittivities are the eigenvalues of the complex tensor. The electronic permittivity is the mean of those eigenvalues in the static limit, and so needn't be the mean index squared.", "Sunlight (AM1.5G) offers 3.7 mA/cm² above the band gap of 2.73 eV, of which a film 500 nm thick on a mirror, with no reflection at its front, absorbs 1.8 by direct transitions. With only the radiative loss of a perfect absorber with that gap, a film's efficiency would be 3.9%.", "Spin–orbit coupling, which is left out, narrows the least direct gap by an estimated 0.54 eV, and may move the onsets by as much. The Abbe number would be lower, with the edge so near to blue light. A solar cell's efficiency could be far from this one. That estimate is from r²SCAN's gaps with and without the coupling, in our DFT code.", "The remaining notes are on the crystal's structure and ground state.", "The earlier builds can't add it with PAW files that hold 4f electrons in the core. The two runs' gaps are 1.92 eV with the coupling and 2.42 eV without it, and the gap that is given adds that change to the ground state's own."]}, "run_times": {"this_property": ["Our DFT code, HSE06 single point with band energies (8 atoms, 54 k-points, bands at 6 k-points): 77 s on 16 vCPUs (Intel Xeon).", "Our DFT code, r²SCAN single point with independent-particle optics (8 atoms, 96 k-points, 24-point k-mesh for the optics, 74 bands, k·p interpolation between the k-points): 39 s on 4 vCPUs (Intel Xeon).", "Our DFT code, r²SCAN single point with independent-particle optics (8 atoms, 96 k-points, 1 k-point for the optics, 22 empty bands): 14 s on 4 vCPUs (Intel Xeon).", "Together these used 24 vCPU-minutes."]}}